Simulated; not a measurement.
{"formula": "Sr2CdWO6", "space_group": "P2_1/c", "property": "surface energy and band edges", "of": {"face": "(0 1 0)", "termination": "O, with O at 0.48 Å beneath it as cut"}, "method": {"name": "r²SCAN on a slab, with HSE06 for the band edges that are marked so", "program": "dft", "known_error": "In our tests on ten faces, ionisation energies were on average 0.4 eV off in HSE06 and 0.8 in r²SCAN, and up to 1.1 and 1.7 too low (MgO), and seven faces' affinities 0.3 and 0.4 eV off on average, and up to 0.9 and 1.2; the surface energy is untested."}, "notes": ["The band edges are the crystal's own, and leave out the face's states in the gap.", "The cut isn't flat, but goes round some atoms.", "The cut breaks 17.1 Sr–O (2.52 to 2.88 Å) and 8.6 Cd–O (2.28 to 2.30 Å) bonds per nm², for the two new faces together.", "The slab is bare and stoichiometric. A learned potential (PET-OMat) chose its cut and starting positions, from which r²SCAN relaxed it, with its middle held. A reconstruction may have been missed.", "The remaining notes are on the crystal's structure and ground state.", "In a wide-gap oxide of Ti, V, Nb, Ta, Mo or W, the gap in r²SCAN is typically 0 to 15% below the measured edge of absorption, by our tests.", "With spin–orbit coupling a gap in r²SCAN is usually too narrow, so it needn't be nearer the real one than the gap without."], "caution": "Some of these results are doubtful; see the notes after them.", "structure": {"cell": {"a": 5.734, "b": 5.853, "c": 9.958, "beta": 125.19}, "sites": [["Sr", "4e", 0.2394, 0.0436, 0.7486], ["Cd", "2a", 0, 0, 0], ["W", "2d", 0.5, 0, 0.5], ["O", "4e", 0.1907, 0.187, 0.4609], ["O", "4e", 0.2702, 0.7314, 0.4531], ["O", "4e", 0.3536, 0.0266, 0.2718]], "relaxed_in": "r²SCAN", "starting_structure": "a calculated one from the Materials Project", "slab": {"atoms": 60, "thickness_A": 17.6, "surface_cell": {"a": 5.73, "b": 8.14, "gamma": 90.0}}}, "values": {"surface_energy_J_per_m2": 1.05, "ionisation_energy_eV": 6.54, "electron_affinity_eV": 2.88, "ionisation_energy_hse06_eV": 7.23, "electron_affinity_hse06_eV": 2.54, "gap_at_face_eV": 2.66, "filled_surface_states_above_valence_top_eV": 0.42, "empty_surface_states_below_conduction_bottom_eV": 0.58, "tensile_surface_stress_averaged_over_directions_N_per_m": 0.2, "outer_atoms_move_out_from_slab_middle_A": {"O": -0.17}}, "ground_state": {"method": "r²SCAN", "program": "dft", "energy_above_hull_meV_per_atom": 0, "magnetic_order": "none"}, "notes_on_the_results": {"notes": ["The surface stress isn't converged with thickness: a thinner slab gives -0.4 N/m.", "The values leave out spin–orbit coupling, which takes the crystal's gap from 3.66 to 3.53 eV, and can move both band edges."]}, "run_times": {"this_property": ["The learned potential PET-OMat, first guess at the structure, which DFT may not use (20 atoms): 7 s on 4 vCPUs (Intel Xeon).", "The learned potential PET-OMat, screening and relaxations of candidate slabs, 3 runs (at most 128 atoms): from 93 s (1 face) to 8.8 min (14 faces) on 16 vCPUs, summing to 14 min.", "r²SCAN relaxation in a fixed cell, 7 runs (cell with vacuum): from 23 s (40 atoms, 6 k-points, 8 steps) to 39 s (60 atoms, 6 k-points, 8 steps) on 16 vCPUs, summing to 3.8 min.", "r²SCAN single point, 9 runs (cell with vacuum): from 18 s (40 atoms, 9 k-points) to 75 s (40 atoms, 16 k-points) on 16 vCPUs, summing to 5.1 min.", "r²SCAN single point, 5 runs: from 18 s (20 atoms, 60 k-points) to 49 s (40 atoms, 9 k-points, cell with vacuum) on 4 vCPUs (Intel Xeon), summing to 2.6 min.", "r²SCAN single point with band energies, 3 runs (60 atoms, cell with vacuum): from 1.7 min (16 k-points, bands at 38 k-points) to 3.0 min (12 k-points, bands at 29 k-points) on 16 vCPUs, summing to 6.7 min.", "r²SCAN single point with band energies, 2 runs (20 atoms, bands at 1 k-point): 13 s (24 k-points) and 14 s (36 k-points) on 4 vCPUs (Intel Xeon).", "HSE06 single point with band energies (20 atoms, 24 k-points, bands at 6 k-points): 19 s on 16 vCPUs (AMD EPYC).", "HSE06 single point, 3 runs (40 atoms, cell with vacuum): from 68 s to 97 s (both of those: 9 k-points) on 16 vCPUs, summing to 3.9 min.", "Together these used 9.3 vCPU-hours.", "These runs were for 4 cuts of its faces together."]}}